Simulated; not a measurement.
{"formula": "Bi2SbTe", "space_group": "R-3m", "property": "electric field gradients and quadrupole couplings", "method": {"name": "r²SCAN+rVV10", "program": "dft", "known_error": "In our tests on 74 crystals, 83 quadrupole couplings of various elements lay typically 10% from the measured ones, and within 25% four times in five, though small ones can be far off."}, "notes": ["Spin–orbit coupling is left out, which can move the gradients at and beside Bi, Sb and Te. In our tests it moved some heavy elements' by next to nothing, and Bi's in Bi₂Se₃ by over half."], "caution": "Some of these results are doubtful; see the notes after them.", "structure": {"cell": {"a": 4.467, "c": 22.453}, "sites": [["Bi", "6c", 0, 0, 0.2535], ["Sb", "3a", 0, 0, 0], ["Te", "3b", 0, 0, 0.5]], "relaxed_in": "r²SCAN+rVV10", "starting_structure": "a calculated one from the Alexandria database"}, "values": {"sites": null}, "ground_state": {"method": "r²SCAN+rVV10", "program": "dft", "energy_above_hull_meV_per_atom": 84, "magnetic_order": "none"}, "notes_on_the_results": {"notes": ["The gradients are for atoms at rest. Vzz is the tensor's principal value of largest size, in 10²¹ V/m², and η its asymmetry. C_Q is the size of eQVzz/h, for ²⁰⁹Bi, which has spin 9/2 and Q = −422 mb (arXiv:2503.19488). None is given as a value, since a gradient at Bi didn't settle.", "The gradient at Bi didn't settle, since its Vzz of about +3.94 changes by 1.04 on a coarser mesh of k-points.", "Vzz at other sites: Sb under 0.005 in size, Te +4.86. Vzz at Sb is unsure, since it changes much with the k-points.", "At another element's site that isn't called unsure, a coarser mesh of k-points may change the gradient by up to a quarter, or by 0.04 × 10²¹ V/m² where it is small."]}, "run_times": {"this_property": ["r²SCAN+rVV10 single point with electric field gradients, 2 runs (4 atoms, 800 eV cutoff): 18 s (2,916 k-points) and 62 s (8,788 k-points) on 16 vCPUs (AMD EPYC)."]}}